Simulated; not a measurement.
{"formula": "BaMg11Au", "space_group": "C2/m", "property": "Bader charges", "method": {"name": "r²SCAN, with Bader's analysis of the density", "program": "our DFT code", "known_error": "In our tests on over 100 crystals, our DFT code's and VASP's mean charges of an element differed by 0.01 e in the median, and by about 0.3 e at most, in perchlorates, where our DFT code's match a calculation with all the electrons."}, "notes": ["A Bader charge is not an oxidation state: in a salt it's usually smaller, and in an alloy it also counts how the atoms share the space.", "Our own script averages the atoms' charges, and gives any maximum of the density on a bond between two like atoms of a non-metal or metalloid to those atoms.", "Electrons between the atoms, as in an electride, count as an atom's unless the density has a maximum there.", "The values leave out spin–orbit coupling."], "caution": "Some of these results are doubtful; see the notes after them.", "structure": {"cell": {"a": 5.762, "b": 14.752, "c": 7.838, "beta": 109.54}, "sites": [["Ba", "2a", 0, 0, 0], ["Mg", "2c", 0, 0, 0.5], ["Mg", "4e", 0.25, 0.25, 0], ["Mg", "8j", 0.0999, 0.3923, 0.2321], ["Mg", "8j", 0.1765, 0.1748, 0.361], ["Au", "2d", 0, 0.5, 0.5]], "relaxed_in": "r²SCAN", "starting_structure": "a calculated one from the Alexandria database"}, "values": {"mean_charges_e": {"Ba": 1.0, "Mg": null, "Au": -4.65}, "mean_basin_volumes_Å3": {"Ba": 30.6, "Mg": 18.0, "Au": 63.0}, "electrons_outside_the_atoms_per_formula_unit": null}, "ground_state": {"method": "r²SCAN", "program": "our DFT code", "energy_above_hull_meV_per_atom": 31, "magnetic_order": "none"}, "notes_on_the_results": {"notes": ["The density has maxima away from the nuclei, whose 2.16 electrons per formula unit belong to no atom.", "Some are so faint that a small change of the density could remove them. Mg has +0.53 e with them and about +0.33 without, so its charge is not settled.", "The basins leave out 7% of the cell, where the density is under 0.001 electrons per bohr³ or belongs to no atom."]}, "run_times": {"this_property": ["Our DFT code, r²SCAN single point with Bader charges (13 atoms, 324 k-points): 41 s on 16 vCPUs (AMD EPYC)."]}}